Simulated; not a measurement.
{"material": "amorphous B₀.₆Si₀.₄O₁.₂₄N₀.₃₁ on 4H-SiC", "family": "amorphous insulators on GaN and silicon carbide", "design": {"channel": "4H-SiC", "host": "B", "guest": "Si", "share": 0.4, "nitrogen": 0.2}, "what": "one cell of amorphous B₀.₆Si₀.₄O₁.₂₄N₀.₃₁", "formula": "B30N16O61Si20", "method": "Quenched from the melt with the learned potential PET-MAD, which also gave the vibrations, and relaxed with its cell in r²SCAN (our DFT code). The gap with vibrations is from one snapshot, so its difference from the gap at rest is noisy. A gap is at Γ. It passes over one filled level for every 20 anions, and up to as many empty ones that are spread over fewer than ten atoms. The optical permittivity is from r²SCAN in VASP.", "check_against_measurements": {"summary": "Barriers for holes were compared with 18 photoemission values from three groups, mostly of simple oxides on GaN. A change of insulator within one group's values was 0.63 eV off, against 1.03 eV for predicting no change, but among the metal oxides alone it was hardly better than predicting no change. Barriers for electrons failed the same check (1.6 eV off, no better than no change), and oxynitrides, the interface's own dipole and the other properties are unchecked.", "properties": {"barrier for holes": {"bar": "missed, with an error in a change of 0.63 eV, where 0.5 was allowed and predicting no change gives 1.03", "least_change_taken_as_resolved": "0.65 eV"}}, "failed": {"barrier for electrons": "an error in a change of 1.63 eV, against a bar of 0.50 and 1.60 for predicting no change"}}, "known_limit": "Against 12 measured cases on GaN and SiC, ten of this method's conduction edges were within about 0.8 eV, as often high as low. MgO's was about 3 eV too low, and that of an oxide of Al and Ti 1.5 eV too high. So a change in the barrier for electrons between insulators was no better than predicting none.", "caveats": ["By our own rule, a cell is partly crystallised if its cations' strongest Bragg peak is over half a perfect crystal's. Glassy ones have 0.15 to 0.4 of it, and some lie between.", "The hybrid's gaps of these glasses can miss those of real films by about 2 eV either way. Silica's is 9.9 eV against a measured 8.9 (Afanas'ev and Stesmans, 2000), and MgO's barriers on GaN are 2.3 eV for holes and 0.1 for electrons, against a measured 1.2 and 2.8 (Supardan and colleagues, 2019)."], "quench_ps": 14.1, "partly_crystallised": false, "density_g_cm3": 2.025, "optical_permittivity_zz": 2.375, "gap_ev": {"r2scan": 5.368, "hse06": 6.334, "dielectric_dependent_pbe0": 8.704, "dielectric_dependent_pbe0_with_vibrations": 8.306}, "cations": {"B": {"anions_around": 2.833, "median_bond_angstrom": 1.378}, "Si": {"anions_around": 4.0, "median_bond_angstrom": 1.634}}, "largest_force_left_ev_angstrom": 0.037, "structure_from_learned_potential": {"lattice_angstrom": [[11.979, 0.0, 0.0], [0.0, 11.979, 0.0], [0.0, 0.0, 11.979]], "sites_fractional": [["O", 0.722, 0.7716, 0.767], ["Si", 0.2059, 0.4526, 0.33], ["O", 0.6919, 0.6756, 0.339], ["B", 0.7311, 0.22, 0.7557], ["O", 0.248, 0.3525, 0.0213], ["O", 0.9444, 0.5362, 0.91], ["O", 0.1557, 0.8998, 0.1961], ["O", 0.1215, 0.0805, 0.03], ["B", 0.9911, 0.6007, 0.8258], ["B", 0.3957, 0.5846, 0.2657], ["O", 0.9597, 0.2112, 0.6034], ["O", 0.2266, 0.7614, 0.9067], ["O", 0.7169, 0.6368, 0.1195], ["N", 0.843, 0.752, 0.986], ["Si", 0.172, 0.8832, 0.9141], ["O", 0.9694, 0.853, 0.1484], ["B", 0.0441, 0.9261, 0.1953], ["N", 0.8386, 0.2783, 0.9871], ["B", 0.0776, 0.0999, 0.3049], ["B", 0.2839, 0.9966, 0.5488], ["B", 0.6233, 0.3785, 0.2225], ["Si", 0.6273, 0.1581, 0.2097], ["Si", 0.6129, 0.4969, 0.5917], ["Si", 0.8033, 0.7089, 0.8504], ["B", 0.4992, 0.48, 0.1049], ["B", 0.4012, 0.1535, 0.1226], ["O", 0.6938, 0.948, 0.6608], ["B", 0.8857, 0.2829, 0.8752], ["Si", 0.4199, 0.7916, 0.3437], ["B", 0.9843, 0.9739, 0.672], ["O", 0.0147, 0.0273, 0.2385], ["O", 0.8597, 0.2521, 0.4155], ["O", 0.4152, 0.5079, 0.7972], ["N", 0.9211, 0.6796, 0.771], ["B", 0.1057, 0.032, 0.4913], ["O", 0.5756, 0.398, 0.1206], ["O", 0.1968, 0.4154, 0.4626], ["O", 0.6991, 0.1644, 0.6585], ["O", 0.8355, 0.6852, 0.4924], ["B", 0.9886, 0.5559, 0.0133], ["Si", 0.8453, 0.5545, 0.5355], ["O", 0.9949, 0.3201, 0.8979], ["N", 0.2187, 0.0078, 0.4629], ["O", 0.7538, 0.1656, 0.1629], ["B", 0.595, 0.1083, 0.0181], ["B", 0.7032, 0.4548, 0.3954], ["Si", 0.3932, 0.5678, 0.677], ["B", 0.8731, 0.3587, 0.3805], ["O", 0.4602, 0.6794, 0.2769], ["Si", 0.7095, 0.0559, 0.5827], ["N", 0.523, 0.1412, 0.1037], ["O", 0.4527, 0.7069, 0.8791], ["O", 0.732, 0.8802, 0.396], ["O", 0.9214, 0.0801, 0.0321], ["O", 0.7221, 0.6203, 0.9201], ["O", 0.6451, 0.7617, 0.554], ["O", 0.6121, 0.0442, 0.4896], ["O", 0.6201, 0.0433, 0.2787], ["O", 0.3613, 0.1949, 0.2217], ["B", 0.9681, 0.7634, 0.6939], ["O", 0.6098, 0.2765, 0.2746], ["Si", 0.4123, 0.5806, 0.9122], ["B", 0.7588, 0.6676, 0.0189], ["Si", 0.7442, 0.5936, 0.2437], ["O", 0.0925, 0.5099, 0.2803], ["N", 0.0392, 0.1054, 0.4211], ["O", 0.3304, 0.8533, 0.2625], ["O", 0.0238, 0.2435, 0.0846], ["B", 0.022, 0.132, 0.0528], ["O", 0.9439, 0.8727, 0.7096], ["O", 0.3041, 0.4922, 0.6102], ["N", 0.2955, 0.5666, 0.3314], ["N", 0.8493, 0.2337, 0.7744], ["O", 0.8812, 0.5908, 0.2546], ["O", 0.9766, 0.5471, 0.5717], ["Si", 0.7983, 0.1479, 0.0337], ["O", 0.9287, 0.3743, 0.2835], ["N", 0.2761, 0.5606, 0.9661], ["O", 0.6112, 0.4633, 0.4609], ["B", 0.2589, 0.4498, 0.9957], ["B", 0.9585, 0.2959, 0.0071], ["O", 0.5671, 0.3887, 0.6601], ["O", 0.0423, 0.868, 0.9447], ["B", 0.2211, 0.501, 0.533], ["O", 0.5162, 0.8207, 0.7262], ["O", 0.5116, 0.5823, 0.6121], ["N", 0.8162, 0.4512, 0.4408], ["O", 0.8295, 0.0599, 0.5169], ["Si", 0.2405, 0.6757, 0.4133], ["B", 0.0588, 0.6302, 0.5667], ["B", 0.2335, 0.06, 0.0251], ["O", 0.1685, 0.1529, 0.262], ["Si", 0.7271, 0.7535, 0.4451], ["O", 0.1798, 0.9368, 0.7865], ["B", 0.2603, 0.9616, 0.72], ["B", 0.254, 0.2284, 0.2506], ["B", 0.9252, 0.1702, 0.7037], ["O", 0.1667, 0.7625, 0.3381], ["O", 0.9488, 0.0628, 0.7353], ["N", 0.649, 0.2763, 0.8228], ["Si", 0.9747, 0.7849, 0.0309], ["B", 0.4436, 0.7458, 0.7706], ["O", 0.2591, 0.9554, 0.9845], ["N", 0.166, 0.6099, 0.5151], ["B", 0.2174, 0.8393, 0.2683], ["N", 0.338, 0.9888, 0.6486], ["N", 0.689, 0.4639, 0.275], ["O", 0.4942, 0.5276, 0.0023], ["O", 0.9714, 0.4781, 0.0939], ["O", 0.3505, 0.7472, 0.4527], ["B", 0.6006, 0.3351, 0.7477], ["Si", 0.6214, 0.9614, 0.3835], ["O", 0.324, 0.125, 0.0437], ["O", 0.0551, 0.9832, 0.5845], ["O", 0.5176, 0.8756, 0.3753], ["Si", 0.1654, 0.6451, 0.9318], ["O", 0.4267, 0.506, 0.1894], ["O", 0.2385, 0.3401, 0.2668], ["Si", 0.6417, 0.8256, 0.6752], ["Si", 0.97, 0.4913, 0.2301], ["Si", 0.9223, 0.1549, 0.4848], ["O", 0.3609, 0.6972, 0.7049], ["N", 0.0563, 0.6592, 0.0272], ["O", 0.0405, 0.7329, 0.6117], ["O", 0.1059, 0.5993, 0.816], ["O", 0.739, 0.5384, 0.6245], ["N", 0.689, 0.0829, 0.9698]]}, "structure_after_r2scan": {"lattice_angstrom": [[11.299, -0.608, 0.418], [-0.608, 12.066, 0.26], [0.418, 0.26, 12.601]], "sites_fractional": [["O", 0.7187, 0.7479, 0.7642], ["Si", 0.2018, 0.4523, 0.3399], ["O", 0.6989, 0.6952, 0.3433], ["B", 0.6969, 0.1886, 0.7492], ["O", 0.196, 0.3866, 0.0977], ["O", 0.9478, 0.5354, 0.9304], ["O", 0.1589, 0.8957, 0.1908], ["O", 0.1438, 0.0858, 0.0559], ["B", 0.9968, 0.605, 0.8447], ["B", 0.4013, 0.5972, 0.2492], ["O", 0.9907, 0.1979, 0.6086], ["O", 0.2569, 0.7858, 0.9287], ["O", 0.72, 0.6517, 0.1313], ["N", 0.8412, 0.764, 0.9765], ["Si", 0.2004, 0.8994, 0.8971], ["O", 0.9647, 0.8646, 0.1333], ["B", 0.0442, 0.9237, 0.1934], ["N", 0.8673, 0.2634, 0.9411], ["B", 0.0678, 0.0921, 0.3074], ["B", 0.2666, 0.9599, 0.5039], ["B", 0.6186, 0.3944, 0.2342], ["Si", 0.6566, 0.1786, 0.2257], ["Si", 0.5857, 0.487, 0.601], ["Si", 0.7967, 0.7044, 0.8566], ["B", 0.4958, 0.474, 0.1024], ["B", 0.415, 0.1503, 0.1505], ["O", 0.7164, 0.9309, 0.6522], ["B", 0.8787, 0.2729, 0.8261], ["Si", 0.4409, 0.8069, 0.3098], ["B", 0.9737, 0.9613, 0.6733], ["O", 0.0107, 0.0054, 0.2562], ["O", 0.9101, 0.295, 0.4467], ["O", 0.3693, 0.4825, 0.8127], ["N", 0.9212, 0.6657, 0.7844], ["B", 0.0847, 0.0192, 0.4792], ["O", 0.5767, 0.406, 0.1348], ["O", 0.1859, 0.423, 0.4698], ["O", 0.641, 0.1231, 0.6749], ["O", 0.8427, 0.6881, 0.4896], ["B", 0.9838, 0.5658, 0.0273], ["Si", 0.8348, 0.5579, 0.5374], ["O", 0.9976, 0.326, 0.8094], ["N", 0.1924, 0.9834, 0.4342], ["O", 0.7738, 0.2135, 0.1465], ["B", 0.6053, 0.0891, 0.0621], ["B", 0.6816, 0.4667, 0.4043], ["Si", 0.3537, 0.5489, 0.6996], ["B", 0.8656, 0.377, 0.3928], ["O", 0.4715, 0.698, 0.2446], ["Si", 0.6904, 0.0434, 0.5879], ["N", 0.54, 0.128, 0.1483], ["O", 0.4678, 0.6732, 0.8715], ["O", 0.759, 0.8909, 0.4083], ["O", 0.9389, 0.1032, 0.0563], ["O", 0.7059, 0.6203, 0.942], ["O", 0.6467, 0.7526, 0.5568], ["O", 0.5996, 0.0095, 0.4975], ["O", 0.6884, 0.0816, 0.3088], ["O", 0.3654, 0.2096, 0.228], ["B", 0.9751, 0.7524, 0.706], ["O", 0.6205, 0.2895, 0.2827], ["Si", 0.4018, 0.5522, 0.9174], ["B", 0.7522, 0.6777, 0.0264], ["Si", 0.7427, 0.6132, 0.252], ["O", 0.0823, 0.495, 0.2924], ["N", 0.0288, 0.1026, 0.4198], ["O", 0.3462, 0.8699, 0.2446], ["O", 0.084, 0.2365, 0.9591], ["B", 0.0533, 0.1426, 0.0253], ["O", 0.9477, 0.8572, 0.7236], ["O", 0.2517, 0.4868, 0.6342], ["N", 0.3005, 0.572, 0.326], ["N", 0.8249, 0.2078, 0.7473], ["O", 0.886, 0.6035, 0.2579], ["O", 0.9668, 0.5523, 0.5774], ["Si", 0.815, 0.1593, 0.0336], ["O", 0.8815, 0.3822, 0.2842], ["N", 0.2669, 0.5708, 0.9879], ["O", 0.5845, 0.4656, 0.4751], ["B", 0.2265, 0.4744, 0.0483], ["B", 0.9951, 0.2835, 0.9141], ["O", 0.5412, 0.3716, 0.6707], ["O", 0.0615, 0.8827, 0.9354], ["B", 0.2024, 0.5045, 0.5391], ["O", 0.5137, 0.8077, 0.7256], ["O", 0.4819, 0.5629, 0.6306], ["N", 0.799, 0.4603, 0.4457], ["O", 0.8102, 0.1015, 0.524], ["Si", 0.2494, 0.6791, 0.4012], ["B", 0.0611, 0.6369, 0.5703], ["B", 0.2573, 0.0717, 0.0223], ["O", 0.1554, 0.1626, 0.2545], ["Si", 0.738, 0.7596, 0.4488], ["O", 0.2143, 0.9116, 0.7667], ["B", 0.2763, 0.9232, 0.6772], ["B", 0.2529, 0.2377, 0.2588], ["B", 0.919, 0.1508, 0.6935], ["O", 0.1733, 0.758, 0.3288], ["O", 0.9334, 0.0454, 0.7314], ["N", 0.6241, 0.2521, 0.8159], ["Si", 0.9777, 0.7996, 0.0235], ["B", 0.4414, 0.7225, 0.7766], ["O", 0.2755, 0.0059, 0.937], ["N", 0.1703, 0.6171, 0.5109], ["B", 0.2247, 0.8432, 0.2586], ["N", 0.334, 0.9398, 0.5851], ["N", 0.6652, 0.4866, 0.2914], ["O", 0.477, 0.4836, 0.9956], ["O", 0.9678, 0.488, 0.1079], ["O", 0.371, 0.7585, 0.4223], ["B", 0.5776, 0.3141, 0.7491], ["Si", 0.6524, 0.97, 0.3836], ["O", 0.3572, 0.112, 0.0658], ["O", 0.0337, 0.9741, 0.5772], ["O", 0.5542, 0.8918, 0.3263], ["Si", 0.1753, 0.6675, 0.9473], ["O", 0.4256, 0.523, 0.1743], ["O", 0.2469, 0.3411, 0.2962], ["Si", 0.6492, 0.8079, 0.674], ["Si", 0.9586, 0.4954, 0.2358], ["Si", 0.9372, 0.1758, 0.4941], ["O", 0.3418, 0.6781, 0.7285], ["N", 0.0519, 0.6773, 0.0333], ["O", 0.0527, 0.732, 0.623], ["O", 0.1192, 0.6291, 0.8351], ["O", 0.7194, 0.5369, 0.6264], ["N", 0.6984, 0.0695, 0.0036]]}, "run_times": ["r²SCAN and HSE06 on the channel's crystal in our DFT code (8 atoms): 8 s on 16 vCPUs (Intel Xeon).", "melt, quench and vibrations of the glass with PET-MAD, 6 runs (127 atoms): 1,060 to 2,580 s each on 4 vCPUs (AMD EPYC, Intel Xeon).", "r²SCAN relaxation of the glass in our DFT code, 6 runs (127 atoms): 140 to 562 s each on 16 vCPUs (AMD EPYC, Intel Xeon).", "levels of the glass in our DFT code, once with HSE06 and twice with dielectric-dependent PBE0, 6 runs (127 atoms): 195 to 533 s each on 16 vCPUs (AMD EPYC, Intel Xeon).", "melt and quench of the insulator on the channel with PET-MAD, 10 runs (301 atoms): 1,442 to 1,920 s each on 16 vCPUs (AMD EPYC).", "r²SCAN relaxation of the stack in our DFT code, 10 runs (397 atoms): 158 to 497 s each on 16 vCPUs (AMD EPYC, Intel Xeon)."]}